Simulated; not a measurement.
{"fragment": "RuCl2(CO)3", "formula": "RuC3O3Cl2", "covered_by": "Al*, 21 in the cell, or 13.2 a nm²", "face": "Ru(0001)", "about": "Part of a network of reactions for the thermal atomic layer deposition of Ru on itself. The slab was cut from the crystal at rev-vdW-DF2's lattice (a = 2.711, c = 4.276 Å), and is 6.4 Å thick, with its lowest 50% of atoms held. In rev-vdW-DF2's tests of this slab with Cl, CO and an adatom, a finer k-mesh than the energies' moved an energy of adsorption by up to 0.01 eV (0.5%), a wider cell (where the site was the same) by 0.01 eV (0.6%), and more held layers by 0.07 eV (3.3%), where the percentages are of those energies' mean size.", "method": "Plane-wave PAW DFT in our DFT code. rev-vdW-DF2 made the structures and vibrations, from starts that learned potentials proposed, and r²SCAN+rVV10, optB88-vdW and RPBE are single points on those structures. optB88-vdW is close kin to rev-vdW-DF2, so their agreement shows little. RPBE has no dispersion, so it binds large fragments too weakly, to the slab and to each other. A star marks what is adsorbed. Energies are electronic, with no zero-point energy unless they say so. PET-MAD ran with D3 dispersion. The slab is Ru100, with its lowest 50 atoms held, in a cell of 1.59 nm² by 27.5 Å, with a dipole correction. Its k-mesh is 2×2 shifted for structures and 3×3 shifted for energies, which are extrapolated from a Gaussian smearing of 0.2 eV. Each energy had a search for lower electronic states. rev-vdW-DF2's also tested for a magnet, and the other methods have spin only where it found one. In a bond or a structure the slab's atoms are marked (s) and the layer's (l), and z is from the slab's highest atom under the layer alone. Atoms count as bonded within 1.22 times the sum of their covalent radii plus 0.1 Å, and hollows of different stacking aren't told apart. Wavenumbers are with the slab held still, so by the reduced mass the stretch of a bond to one of its atoms is too low, by up to about half where that atom is much the lighter. The layer is held still too, so the stretch of a heavy atom's bond to one of its light atoms can be several times too low. The layer serves as the surface. Its atoms stay near their places in the lowest arrangement found in which all touch the slab, and none of the slab's moves by over about 1.8 Å. Each energy is taken against that layer alone. Whatever the equation names is added to the whole layer. Whether such a layer would form, or last at a process's temperature, isn't tested here.", "the_layer_alone_in_rev-vdW-DF2": {"copies_by_their_bonds": {"Al to 3 Ru": 21}, "contacts_of_bonding_length_between_copies": {"Al–Al": 51}}, "known_errors": ["Against 9 binding energies of H, O and small molecules on Ru, Rh and Ir, derived from measurements, the mean absolute error was 0.33 eV (29% of the mean size) in rev-vdW-DF2, 0.49 (43%) in r²SCAN+rVV10, 0.33 (29%) in optB88-vdW and 0.29 (25%) in RPBE. In rev-vdW-DF2, all of them were too strong. RPBE's error is mostly that of NH₃ and two alkanes, which it binds too weakly or not at all. In rev-vdW-DF2, 7 differences between them of over 0.2 eV (0.61 on average) were 25% off, and 100% had the right sign. So rev-vdW-DF2 missed our pass mark (0.2 eV and 25%, with differences under 50% off and 85% right in sign). Trends between faces are barely tested. No measured case had a halogen, a precursor or a large ligand, or was on Mo or a compound.", "In all 26 whole reactions that were checked against tabulated enthalpies (of metal halides, carbonyls and RuO₄), all four methods put the way from the gaseous precursor to the film too far uphill, by a mean 1.6 to 1.9 eV a molecule (47% to 57% of the mean size). Their spread doesn't show this error, and how it's shared among the steps is unknown.", "That check is of clean faces. Among spectators only two values were checked, water's binding among O on Ru and CO's barrier to burning among O on Rh (with 0.44 of a layer, against the measured 0.5), and the mean absolute error was 0.18 eV (20% of the mean size) in rev-vdW-DF2, 0.33 (37%) in r²SCAN+rVV10, 0.18 (21%) in optB88-vdW and 0.27 (30%) in RPBE. These are too few for a pass.", "A lower arrangement may exist. A fragment that is no step's reactant has seldom had such a start.", "Of 161 random states and tops on covered faces, a search twice as long from another seed found one lower by over 0.1 eV for 29 (18%), by 1.12 eV at most, and only a higher one for 25. It found one for 1 of the 2 that had none.", "In 14 random cases with no spin in the narrower cells, VASP's r²SCAN+rVV10 gave the saddles' heights over their two ends within 0.008 eV of this program's on average (1.0% of their mean size), and 0.04 eV at worst."], "search": "The learned potential PET-MAD relaxed 112 starts, and then 96 changes to the lowest. The starts brought the free molecule down onto the layer, and as that could bond its centre to the surface, 72 more were docked. Another learned potential relaxed the lowest again, with more starts. DFT relaxed 4 of the proposed structures.", "reaction": "RuCl2(CO)3(g) → RuCl2(CO)3*", "its_energy_eV": {"covered": {"rev-vdW-DF2": -3.77, "r²SCAN+rVV10": -4.19, "optB88-vdW": -3.9, "RPBE": -2.13, "range": "2.06 eV, 59% of their mean size (0.42 eV without RPBE)", "signs": "agree"}, "clean": {"rev-vdW-DF2": -4.84, "r²SCAN+rVV10": -5.38, "optB88-vdW": -4.75, "RPBE": -2.7}}, "rise_from_the_clean_face_eV": {"rev-vdW-DF2": 1.06, "r²SCAN+rVV10": 1.18, "optB88-vdW": 0.84, "RPBE": 0.57, "range": "0.61 eV, 67% of their mean size (0.34 eV without RPBE)", "signs": "agree"}, "in_rev-vdW-DF2": {"bonded": "Ru to 1 Al; C to 2 Al; O to 1 Al; Cl to 1 Al (×2)", "bonded_on_the_clean_face": "Ru to 3 Ru; C to 1 Ru (×2); Cl to 2 Ru (×2)", "bonds_to_the_slab_Å": {"Ru1–Al(l)": [2.68], "C6–Al(l)": [2.09, 2.52], "O7–Al(l)": [1.85], "Cl8–Al(l)": [2.26], "Cl9–Al(l)": [2.23]}, "own_bonds_Å": {"Ru1–C2": 1.94, "C2–O3": 1.15, "Ru1–C4": 1.84, "C4–O5": 1.16, "Ru1–C6": 1.91, "C6–O7": 1.31, "Ru1–Cl8": 2.67, "Ru1–Cl9": 2.69}, "bader_charge_e": -2.93, "bader_charges_e": {"Ru1": 0.46, "C2": 0.95, "O3": -1.09, "C4": 0.91, "O5": -1.12, "C6": -0.15, "O7": -1.32, "Cl8": -0.78, "Cl9": -0.79}, "work_function_eV": {"the_layer_alone": 4.56, "with_it": 4.86}, "structure_Å": "Ru1 0.00 0.00 4.47; C2 -0.21 -0.51 6.33; O3 -0.49 -0.69 7.43; C4 -0.12 1.77 4.95; O5 -0.24 2.85 5.36; C6 -1.74 -0.09 3.69; O7 -2.77 0.72 3.77; Cl8 2.65 -0.15 4.23; Cl9 0.27 -2.66 4.15; Al(l) -0.23 1.02 2.00; Al(l) -1.72 -1.35 2.03; Al(l) -3.25 1.19 2.04; Al(l) 2.26 -0.26 2.01; Al(l) 0.72 -2.95 1.98"}, "notes": ["Some of the clean face's values are from a cell of another width."], "doubts": ["Some of these results are doubtful; see the notes after them."], "notes_on_the_results": {"doubts": ["In rev-vdW-DF2 1 of 4 starts of RuCl2(CO)3* didn't stay as they were. The lowest of those became Ru(CO)3* + 2 Cl*, 1.30 eV below the given state, which may be short-lived.", "On PET-MAD 67 of 112 starts of RuCl2(CO)3* broke up, so it may split as it lands. Its state is only the lowest that stayed whole.", "In rev-vdW-DF2 1 of 5 starts of RuCl2(CO)3* on the clean face didn't stay as they were. The lowest of those became RuCl(CO)3* + Cl*, 0.22 eV below the given state, which may be short-lived.", "On PET-MAD 61 of 112 starts of RuCl2(CO)3* on the clean face broke up, so it may split as it lands. Its state is only the lowest that stayed whole."]}, "run_times": ["a search for a fragment's layers with the learned potential PET-MAD (131 atoms): 2,350 s on 16 vCPUs (Intel Xeon).", "anneals by molecular dynamics, and relaxations with a learned potential, and not DFT (121 atoms): 147 s on one shared H100.", "relaxations with a learned potential, and not DFT, 2 runs (121 to 130 atoms): 2 to 18 s each on one shared H100.", "rev-vdW-DF2 relaxation of a slab in our DFT code, 8 runs (121 to 130 atoms): 115 to 1,736 s each on 16 vCPUs (AMD EPYC, Intel Xeon).", "rev-vdW-DF2 single point on a slab in our DFT code, with a search for lower electronic states, 3 runs (121 atoms): 134 to 1,543 s each on 16 vCPUs (AMD EPYC, Intel Xeon).", "a search for a fragment's poses with the learned potential PET-MAD (130 atoms): 2,310 s on 16 vCPUs (AMD EPYC).", "r²SCAN+rVV10 single point on a slab in our DFT code, with a search for lower electronic states, 2 runs (121 to 130 atoms): 793 to 1,331 s each on 16 vCPUs (AMD EPYC, Intel Xeon).", "optB88-vdW single point on a slab in our DFT code, with a search for lower electronic states, 2 runs (121 to 130 atoms): 162 to 245 s each on 16 vCPUs (AMD EPYC, Intel Xeon).", "RPBE single point on a slab in our DFT code, with a search for lower electronic states, 2 runs (121 to 130 atoms): 92 to 126 s each on 16 vCPUs (AMD EPYC, Intel Xeon).", "a run of our DFT code that needed more memory (130 atoms): 369 s on 16 vCPUs (AMD EPYC).", "rev-vdW-DF2 single point on a slab in our DFT code, with a search for lower electronic states (130 atoms): 487 s on 32 vCPUs (AMD EPYC).", "rev-vdW-DF2 force constants of an adsorbate by finite differences in our DFT code, 2 runs (130 atoms): 1,166 to 1,847 s each on 16 vCPUs (AMD EPYC)."]}